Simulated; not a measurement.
{"formula": "Ba2SrPt7B2", "space_group": "R-3m", "property": "Bader charges", "method": {"name": "r²SCAN, with Bader's analysis of the density", "program": "our DFT code", "known_error": "In our tests on over 100 crystals, our DFT code's and VASP's mean charges of an element differed by 0.01 e in the median, and by about 0.3 e at most, in perchlorates, where our DFT code's match a calculation with all the electrons."}, "notes": ["Sites are numbered by element in the order of the structure's list, and are given only where an element's atoms differ by 0.05 e or more.", "A Bader charge is not an oxidation state: in a salt it's usually smaller, and in an alloy it also counts how the atoms share the space.", "Our own script averages the atoms' charges, and gives any maximum of the density on a bond between two like atoms of a non-metal or metalloid to those atoms.", "Electrons between the atoms, as in an electride, count as an atom's unless the density has a maximum there.", "The values leave out spin–orbit coupling."], "values": {"mean_charges_e": {"Ba": 1.23, "Sr": 1.42, "Pt": -0.65, "B": 0.33}, "charges_of_unlike_sites_e": {"Pt1": -0.76, "Pt2": -0.63}, "mean_basin_volumes_Å3": {"Ba": 22.4, "Sr": 15.6, "Pt": 20.6, "B": 6.4}}, "structure": {"cell": {"a": 5.642, "c": 23.687}, "sites": [["Ba", "6c", 0, 0, 0.1432], ["Sr", "3a", 0, 0, 0], ["Pt", "3b", 0, 0, 0.5], ["Pt", "18h", 0.1645, 0.8355, 0.3958], ["B", "6c", 0, 0, 0.3302]], "relaxed_in": "r²SCAN", "starting_structure": "a calculated one from the Open Quantum Materials Database"}, "ground_state": {"method": "r²SCAN", "program": "our DFT code", "energy_above_hull_meV_per_atom": 0, "magnetic_order": "none"}, "run_times": {"this_property": ["Our DFT code, r²SCAN single point with Bader charges (12 atoms, 500 k-points): 32 s on 4 vCPUs (AMD EPYC)."]}}